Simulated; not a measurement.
{"formula": "BaCu2Sn2", "space_group": "C2/m", "property": "relaxed structure and formation energy", "method": {"name": "r²SCAN", "program": "dft", "known_error": "On alloys and other crystals with few anions or none in our tests, it missed measured formation enthalpies by 0.05 eV per atom and volumes by 1.5% on average. Its competing phases and elements may have used any of our builds. Put on one zero, their energies agreed within 0.13 meV per atom in nine of ten, but about one magnetic run in fifty ended in another state."}, "notes": ["The values with spin–orbit coupling rest on a further run, with no atom moved. All the others leave it out.", "The hull is built from a list of measured and predicted phases of these elements, in the same method. Most of those were relaxed by a learned potential and then loosely by DFT, which in a few left the potential's cell as it was.", "In our tests the cohesive energies of 22 transition metals missed by 0.4 eV per atom on average, and a compound carries its elements' errors in proportion.", "The states at the Fermi level are averaged over about 0.1 eV.", "The formation energy is relative to bcc Ba, fcc Cu and grey Sn.", "r²SCAN puts grey tin, the reference for Sn, about 0.1 eV per atom too far below white tin, the metal (against the real difference in Mehl et al., arXiv:2010.07168). So a metal's formation energy can be about 0.1 eV too high for each Sn atom, as our fit to measured intermetallics also finds, with a wide scatter. That changes its energy above the hull only where elemental Sn is a competing phase."], "structure": {"cell": {"a": 11.981, "b": 4.359, "c": 4.893, "beta": 106.76}, "sites": [["Ba", "2a", 0, 0, 0], ["Cu", "4i", 0.2586, 0, 0.867], ["Sn", "4i", 0.34, 0, 0.4226]], "relaxed_in": "r²SCAN", "before_relaxation": {"source": "a calculated one, made by putting other elements into a structure from the Materials Project or the Crystallography Open Database and relaxing it with the learned potential PET-OMat", "space_group": "C2/m", "cell": {"a": 11.736, "b": 4.462, "c": 4.908, "beta": 108.08}, "sites": [["Ba", "2a", 0, 0, 0], ["Cu", "4i", 0.256, 0, 0.8535], ["Sn", "4i", 0.3508, 0, 0.4216]]}}, "values": {"formation_energy_eV_per_atom": -0.383, "energy_above_hull_meV_per_atom": 34, "cohesive_energy_eV_per_atom": 3.65, "band_gap_eV": 0.0, "states_at_fermi_level_per_eV_per_atom": 0.41, "unenhanced_sommerfeld_coefficient_mJ_per_K2_per_mol_of_atoms": 0.98, "density_g_per_cm3": 6.81, "volume_Å3_per_atom": 24.47, "magnetic_order": "none", "formation_energy_with_spin_orbit_eV_per_atom": -0.383, "band_gap_with_spin_orbit_eV": 0.0, "states_at_fermi_level_with_spin_orbit_per_eV_per_atom": 0.41, "dimensions_of_bonding": 3, "is_polar": false, "nearest_neighbours_Å": {"Cu–Cu": 2.58, "Cu–Sn": 2.61, "Ba–Cu": 3.34}, "neighbours": {"Ba": "6 Cu (2 at 3.34 and 4 at 3.53 Å) and 8 Sn (4 at 3.64 and 4 at 3.87 Å) [2 more Sn at 4.00 Å]", "Cu": "2 Cu at 2.58 Å, 4 Sn (1 at 2.61, 1 at 2.63 and 2 at 2.68 Å) and 3 Ba (1 at 3.34 and 2 at 3.53 Å)", "Sn": "4 Cu (1 at 2.61, 1 at 2.63 and 2 at 2.68 Å), 3 Sn (2 at 3.30 and 1 at 3.69 Å) and 4 Ba (2 at 3.64 and 2 at 3.87 Å) [1 more Ba at 4.00 Å]"}, "lowest_mixture_of_other_formulas": [{"formula": "BaSn2", "space_group": "P-3m1", "share_of_atoms": 0.6, "formation_energy_eV_per_atom": -0.696, "structure_is_from": "the Materials Project"}, {"formula": "Cu", "share_of_atoms": 0.4}], "energy_above_that_mixture_meV_per_atom": 34}, "notes_on_the_results": {"notes": ["DFT reaches this structure both by itself and after a learned potential has taken the relaxation's first steps. No distortion of lower symmetry was looked for, except any that an order of spins or orbitals brings, so the crystal may be unstable against one.", "Learned potentials relaxed some other structures of this formula and put them higher, and DFT didn't calculate them, so one may still be lower. The nearest are in space groups P4/nmm and I4/mmm, and are estimated to lie about 25 and 30 meV per atom higher.", "The relaxed crystal is itself among the listed phases, one built by analogy with a form of SrCu₂Sn₂.", "No lower state came from starting with parallel spins."]}, "run_times": {"relaxation_and_ground_state": ["The learned potential PET-MAD, first guess at the structure, which DFT may not use (5 atoms): 12 s on 4 vCPUs (Intel Xeon).", "r²SCAN single point, 6 runs (5 atoms): from 7 s (100 k-points, spin-polarised) to 22 s (280 k-points, spin-polarised, light settings) on 4 vCPUs (Intel Xeon), summing to 70 s.", "r²SCAN relaxation, 2 runs (5 atoms): 11 s (120 k-points, 5 steps) and 17 s (360 k-points, 6 steps) on 4 vCPUs (Intel Xeon 6975P-C).", "r²SCAN single point with band energies (5 atoms, 360 k-points, bands at 498 k-points): 13 s on 16 vCPUs (AMD EPYC).", "r²SCAN single point with density of states (5 atoms, 243 k-points, 1,944-point k-mesh for the density of states): 20 s on 4 vCPUs (Intel Xeon Platinum 8488C).", "r²SCAN+SOC single point with density of states (5 atoms, 243 k-points, 1,944-point k-mesh for the density of states): 2.0 min on 4 vCPUs (Intel Xeon 6975P-C).", "Together these used 20 vCPU-minutes."]}}